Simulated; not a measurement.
{"formula": "ThPSe", "space_group": "P4/nmm", "property": "electric field gradients and quadrupole couplings", "method": {"name": "r²SCAN", "program": "dft", "known_error": "In our tests on 74 crystals, 83 quadrupole couplings of various elements lay typically 10% from the measured ones, and within 25% four times in five, though small ones can be far off."}, "notes": ["The gradients are for atoms at rest. Vzz is the tensor's principal value of largest size. A coupling is the size of eQVzz/h, for the isotope's tabulated quadrupole moment Q (Stone, IAEA, INDC(NDS)-0833, 2021).", "Spin–orbit coupling is left out, which can move the gradients at and beside Th. In our tests it moved some heavy elements' by next to nothing, and Bi's in Bi₂Se₃ by over half.", "We haven't compared a gradient at Th with measurement, so the known error doesn't cover it.", "The remaining notes are on the crystal's structure and ground state.", "A real form can lie above another if it is made at high pressure or temperature. DFT can also misrank two forms, as r²SCAN puts rutile above anatase, and hcp Co above bcc."], "caution": "Some of these results are doubtful; see the notes after them.", "values": {"sites": {"Th": {"Vzz_1e21_V_per_m2": -5.56, "asymmetry": 0.0, "Vzz_axis": "along c (towards a neighbouring Se)", "isotope": "229Th", "quadrupole_coupling_size_MHz": 418, "highest_NQR_line_MHz": 126}, "P": {"Vzz_1e21_V_per_m2": -9.15, "asymmetry": 0.0}, "Se": {"Vzz_1e21_V_per_m2": -4.76, "asymmetry": 0.0}}}, "structure": {"origin_choice": 2, "cell": {"a": 4.094, "c": 8.398}, "sites": [["Th", "2c", 0.25, 0.25, 0.2504], ["P", "2a", 0.75, 0.25, 0], ["Se", "2c", 0.25, 0.25, 0.6311]], "relaxed_in": "r²SCAN", "starting_structure": "a calculated one from the Materials Project"}, "ground_state": {"method": "r²SCAN", "program": "dft", "energy_above_hull_meV_per_atom": 53, "magnetic_order": "none"}, "notes_on_the_results": {"notes": ["At P and Se, a coarser mesh of k-points may change the gradient by up to a quarter, or by 0.04 × 10²¹ V/m² where it is small.", "The remaining notes are on the crystal's structure and ground state.", "The crystal lies 53 meV per atom above another structure of this formula, one from our own calculations in space group P2_1/c."]}, "run_times": {"this_property": ["r²SCAN single point with electric field gradients (6 atoms, 2,744 k-points): 10 s on 16 vCPUs (AMD EPYC).", "r²SCAN single point with electric field gradients (6 atoms, 1,280 k-points): 18 s on 4 vCPUs (AMD EPYC).", "Together these used 3.9 vCPU-minutes."]}}